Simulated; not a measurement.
{"formula": "Mg(ClO4)2", "space_group": "P2_1/c", "property": "large polarons", "method": {"name": "r²SCAN, by Fröhlich's model and Feynman's solution of it, from the band masses, the Born charges and the vibrations at Γ", "program": "dft", "known_error": "In our tests on six simple semiconductors and halides, the electrons' coupling lay within 20% of the value that follows from measurements in five (listed by Devreese, arXiv:cond-mat/0004497) and was half of it in CuCl (whose measured phonon we took from memory), and holes, edges of d or f bands and compounds of Pb, Bi or Po weren't tested."}, "notes": ["Masses are in electron masses, at the polar phonons' energy from each band edge, and α is the Fröhlich coupling. The model leaves out short-range forces, which can trap a carrier whatever its α.", "Here k is in the reciprocal vectors of the cell that is given.", "The remaining notes are on the crystal's structure and ground state.", "The gap in r²SCAN is typically 20 to 30% too narrow, by our tests."], "caution": "Some of these results are doubtful; see the notes after them.", "values": {"electron_frohlich_coupling": 2.71, "electron_polaron_binding_meV": 180, "electron_polaron_mass_m_e": 1.2, "hole_frohlich_coupling": null, "hole_polaron_binding_meV": null, "hole_polaron_mass_m_e": null, "mean_longitudinal_polar_phonon_meV": 64}, "structure": {"cell": {"a": 4.874, "b": 8.482, "c": 7.865, "beta": 119.54}, "sites": [["Mg", "2a", 0, 0, 0], ["Cl", "4e", 0.308, 0.1705, 0.7491], ["O", "4e", 0.0621, 0.1199, 0.7906], ["O", "4e", 0.2765, 0.1606, 0.2158], ["O", "4e", 0.2882, 0.09, 0.5865], ["O", "4e", 0.388, 0.6441, 0.5749]], "relaxed_in": "r²SCAN", "starting_structure": "a measured one from the Crystallography Open Database"}, "ground_state": {"method": "r²SCAN", "program": "dft", "energy_above_hull_meV_per_atom": 83, "magnetic_order": "none"}, "notes_on_the_results": {"notes": ["ε∞ is 2.30 and ε₀ is 4.52, and 1/ε∞ − 1/ε₀, as a mean over directions, is 0.213. The longitudinal polar modes that screen most lie between 34 and 157 meV. One mean stands for them only roughly.", "Electrons, at Γ: the conductivity mass is 0.68, and α uses ⟨√m⟩² = 0.69. Summed over the polar modes, α is 2.71, and with a mean phonon of 64 meV the length √(ħ/2mω) is 9.3 Å. The polaron is bound by 180 meV, and its mass is 1.2.", "Holes, at the zone-boundary point k = (0.5, 0, 0): the conductivity mass is 6.4, and α uses ⟨√m⟩² = 7.5. Summed over the polar modes, α is 9.01, and with a mean phonon of 64 meV the length √(ħ/2mω) is 2.8 Å. The polaron is bound by 736 meV, and its mass is 840. With the band's anisotropy, the coupling is taken to add to the polaron's mass as α = 10.31 would in a round band. By direction and band, the masses run from about 4.3 to 27 or more, so one mass stands for them only roughly. The polaron's binding and mass are unsure, since so strongly coupled a carrier may well trap itself and hop, which a large polaron's model doesn't describe. None of these numbers for the holes counts as a value, since in r²SCAN another valley at Γ, or a flat stretch of the band, lies within 0.05 eV of their edge, and the model leaves that out."]}, "run_times": {"this_property": ["r²SCAN DFPT Γ-point phonons, permittivity and Born charges with their ground state (22 atoms, 36 k-points, further k-points of its own for the field's response): 37 s on 16 vCPUs (AMD EPYC).", "r²SCAN single point with band energies, 2 runs (22 atoms, 36 k-points, bands at 105 k-points): 16 to 17 s each on 16 vCPUs (AMD EPYC).", "r²SCAN single point with band energies, 2 runs (22 atoms, 36 k-points, bands at 5 k-points): 12 to 13 s each on 4 vCPUs (AMD EPYC).", "Together these used 20 vCPU-minutes."]}}